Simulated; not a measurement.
{"formula": "Ag2CuNiF6", "space_group": "P2_1/c", "property": "relaxed structure and formation energy", "method": {"name": "r²SCAN+U (U = 2.4 eV on Ni)", "program": "dft", "known_error": "On oxides and halides with a U in our tests, it missed measured formation enthalpies by 0.03 eV per atom and volumes by 1% on average. Its competing phases and elements may have used any of our builds. Put on one zero, their energies agreed within 0.13 meV per atom in nine of ten, but about one magnetic run in fifty ended in another state."}, "notes": ["A learned potential took the relaxation's first steps, and DFT finished it. No distortion of lower symmetry was looked for, except any that an order of spins or orbitals brings, so the crystal may be unstable against one.", "The hull is built from a list of measured and predicted phases of these elements, in the same method. Most of those were relaxed by a learned potential and then loosely by DFT, which in a few left the potential's cell as it was.", "The energies of the metals with a U, and of O₂, F₂ and Cl₂, each have a shift that is fitted to measured formation enthalpies.", "In our tests on fluorides of Cr and Co, the method favoured the metal's higher valence by about 0.2 eV per metal atom, which bears on the energy above the hull.", "A label such as F1 counts that element's sites, in the structure's order.", "The formation energy is relative to fcc Ag, fcc Cu, Ni's fitted energy and F₂'s fitted energy.", "Our list of phases has no other structure of this formula, so none was compared.", "r²SCAN+U can choose the wrong magnetic order, or give one to a crystal that really has none."], "caution": "Some of these results are doubtful; see the notes after them.", "structure": {"cell": {"a": 5.381, "b": 5.389, "c": 10.032, "beta": 122.65}, "sites": [["Ag", "4e", 0.2565, 0.0277, 0.75], ["Cu", "2a", 0, 0, 0], ["Ni", "2d", 0.5, 0, 0.5], ["F", "4e", 0.2112, 0.0123, 0.2686], ["F", "4e", 0.2195, 0.7034, 0.0292], ["F", "4e", 0.3262, 0.1914, 0.0299]], "relaxed_in": "r²SCAN+U (U = 2.4 eV on Ni)", "before_relaxation": {"source": "a calculated one from the Alexandria database", "space_group": "P2_1/c", "cell": {"a": 5.407, "b": 5.489, "c": 10.314, "beta": 121.52}, "sites": [["Ag", "4e", 0.2618, 0.0378, 0.7503], ["Cu", "2a", 0, 0, 0], ["Ni", "2d", 0.5, 0, 0.5], ["F", "4e", 0.203, 0.0176, 0.2774], ["F", "4e", 0.233, 0.7085, 0.0421], ["F", "4e", 0.3352, 0.1939, 0.0428]]}}, "values": {"formation_energy_eV_per_atom": -1.721, "energy_above_hull_meV_per_atom": 7, "band_gap_eV": 1.46, "gap_is_direct": true, "least_direct_gap_eV": 1.46, "density_g_per_cm3": 6.13, "volume_Å3_per_atom": 12.25, "magnetic_order": "antiferromagnetic", "kind_of_order_is_decided_in_this_method": true, "net_moment_μB_per_formula_unit": 0.0, "dimensions_of_bonding": 3, "is_polar": false, "nearest_neighbours_Å": {"Cu–F": 1.91, "Ni–F": 1.98, "Ag–F": 2.43}, "neighbours": {"Ag": "10 F at 2.43 to 2.98 Å [2 more F at 3.39 to 3.40 Å]", "Cu": "6 F (4 at 1.91 and 2 at 2.29 Å) [CuF₆ octahedron, uneven bonds]", "Ni": "6 F (2 at 1.98 and 4 at 2.01 Å) [NiF₆ octahedron]", "F1": "1 Ni at 1.98 Å, 1 Cu at 2.29 Å and 2 Ag at 2.43 and 2.51 Å", "F2": "1 Cu at 1.91 Å, 1 Ni at 2.01 Å (Cu–F–Ni 152°) and 3 Ag (1 at 2.45, 1 at 2.75 and 1 at 2.87 Å)", "F3": "1 Cu at 1.91 Å, 1 Ni at 2.01 Å (Cu–F–Ni 152°) and 3 Ag (1 at 2.44, 1 at 2.77 and 1 at 2.86 Å)"}, "shortest_distances_of_other_pairs_Å": {"Ag–Cu": 3.31, "Ag–Ni": 3.31, "Ag–Ag": 3.76, "Cu–Ni": 3.81}, "lowest_mixture_of_other_formulas": [{"formula": "AgCuF3", "space_group": "P-1", "share_of_atoms": 0.5, "formation_energy_eV_per_atom": -1.591, "structure_is_from": "the Materials Project"}, {"formula": "AgNiF3", "space_group": "I4/mcm", "share_of_atoms": 0.5, "formation_energy_eV_per_atom": -1.866, "structure_is_from": "our own calculations"}], "energy_above_that_mixture_meV_per_atom": 7}, "notes_on_the_results": {"notes": ["Through its 10 F, Ag shares faces with 2 Ag, 2 Cu and 2 Ni, edges with 4 Ag, 2 Cu and 2 Ni, and corners with 8 Ag. Through its 6 F, Cu shares faces with 4 Ag, edges with 4 Ag, and corners with 6 Ni. Through its 6 F, Ni shares faces with 4 Ag, edges with 4 Ag, and corners with 6 Cu.", "In rougher runs, whose k-points may differ, another magnetic order lies only 1.6 meV per Cu or Ni atom above the one that is given, and has a gap in r²SCAN+U that is about 0.3 eV narrower.", "Occupations of the d shells' natural orbitals, out of 1 for each spin, with U = 2.4 eV on Ni: Ni, majority 1.00 × 3, 0.99 × 2 and minority 1.00 × 3, 0.12, 0.10.", "The band gap is direct, at the zone-boundary point k = (0.5, 0.5, −1). Here k is in the reciprocal axes of the conventional cell.", "The crystal has moments on Cu, which has no U, and in our tests on such compounds the gap in r²SCAN+U was typically a third of HSE06's."]}, "run_times": {"relaxation_and_ground_state": ["The learned potential PET-OMat, first guess at the structure, which DFT may not use (20 atoms): 13 s on 4 vCPUs (AMD EPYC).", "r²SCAN+U single point, 8 runs (20 atoms): from 15 s (36 k-points, light settings) to 32 s (36 k-points, spin-polarised) on 4 vCPUs (AMD EPYC), summing to 3.0 min.", "r²SCAN+U single point, 20 runs (spin-polarised): from 9 s (20 atoms, 36 k-points, light settings) to 52 s (20 atoms, 150 k-points) on 16 vCPUs (AMD EPYC), summing to 8.8 min.", "r²SCAN+U relaxation, 3 runs (20 atoms, 36 k-points, spin-polarised): from 17 s (6 steps) to 26 s (7 steps) on 16 vCPUs (AMD EPYC), summing to 65 s.", "r²SCAN+U single point with band energies, 2 runs (20 atoms, 150 k-points, spin-polarised): 57 s (bands at 38 k-points) and 82 s (bands at 142 k-points) on 16 vCPUs (AMD EPYC).", "Together these used 3.5 vCPU-hours."]}}